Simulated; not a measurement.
{"subject": "Diffusion of one Hf adatom on Rh(100)", "series": ["Adatoms on Rh(100), in which the adatom changes", "Hf adatoms on metals' fcc (100) faces, in which the substrate's metal changes"], "substrate": "The cell has Rh₈₀ and one adatom, in 10.71 × 10.71 Å at 90°, and is 23.1 Å high. It was cut from the fcc crystal (a = 3.788 Å in r²SCAN+rVV10), with close-packed rows along x, and its lowest 32 atoms are held. The clean slab was relaxed in each semilocal method, also from one random shake, which found nothing lower by over 0.02 eV. No other reconstruction was tried, whatever the real face does.", "method": {"r²SCAN+rVV10": "Plane-wave PAW in the DFT code, with a cutoff of 450 eV (the middle of a smooth one), 3 × 3 k-points centred on Γ, Gaussian smearing of 0.15 eV extrapolated to zero, and a dipole correction. Sites and saddles were run without spin, unless a test of each found a lower magnetic state. Each site and saddle is converged to 0.03 eV/Å on DFT's own forces, and each saddle's DFT curvature along its path is negative or nearly zero, unless a doubt says otherwise. Forces had an SCF tolerance of 1e-6 eV an atom, which is looser than the default. Each energy had the default, and the program's search for lower electronic states.", "PBEsol": "Converged in the same way at its own lattice constant (-0.2%), with a cutoff of 420 eV. Its points began at r²SCAN+rVV10's, and it had no search of its own for other sites or paths.", "RPBE": "Converged in the same way at its own lattice constant (+1.7%), with a cutoff of 420 eV. Its points began at r²SCAN+rVV10's, and it had no search of its own for other sites or paths.", "search": "The learned potential PET-MAD-S v1.6.0 and then PET-OMAD-S v1.0.0, corrected to this case's 17 r²SCAN+rVV10 points, proposed the structures. From 5 unlike places it found 1 site and traced 1 path between sites, and 2 exchanges with one surface atom, of which DFT followed the lowest if it came within about 0.6 eV of the hops. Every energy here is DFT's, but which sites a saddle joins, and the stability of each point in other directions, rest on that corrected potential.", "left_out": "The energies have no zero-point or thermal part, and no spin–orbit coupling. The cell is neutral, and the surface has no defects but those named."}, "known_errors": ["Against 87 measured barriers on flat faces, mostly of metals, r²SCAN+rVV10's median error is 26% (0.08 eV), more often too high than too low, which misses our mark of 20%. Between cases that share an adatom or a substrate and differ by over 0.1 eV, it has the right order in 169 of 186 pairs, with a mean error of 47% of the mean difference. The measurements have errors too, and those of different laboratories sometimes differ severalfold. On the 67 that all three have, the median errors are 25% in r²SCAN+rVV10, 26% in PBEsol and 19% in RPBE.", "Against 26 measured adsorption energies of metal atoms, nearly all on metals, r²SCAN+rVV10's median error is 26% (0.53 eV; always guessing the measured median gives 15%), and it binds too strongly in 21. That misses our mark of 10%.", "A harder search from other starts, begun on another potential, was made for 24 random cases of this sort. It changed none of 31 barriers by over 0.03 eV, and 2 more had a value in only one of the searches. Rearranged structures are only met by chance, and it met one over 0.1 eV below the usual search's lowest in 1 of those cases. In one its lowest site was 1.6 eV (20%) higher.", "In 15 random cases on flat metals, two more layers with a finer k-mesh and more vacuum changed barriers by a mean of 0.01 eV (2% of their mean size) and at most 0.03 eV, and adsorption energies by a mean of 0.04 eV (1% or less of their mean size) and at most 0.14 eV. In 1 case the larger cell gave no barrier. In one more the two cells' lowest sites were unlike structures, 2.8 eV apart.", "In 11 random cases on flat metals, a wider cell changed barriers by a mean of 0.01 eV (3% of their mean size) and at most 0.07 eV, and adsorption energies by a mean of 0.04 eV (1% of their mean size) and at most 0.11 eV. In one more the two cells' lowest sites were unlike structures, 1.1 eV apart."], "meanings": "An adsorption energy is from the clean slab and the free atom, and is negative where the atom binds. A barrier for hopping is the highest saddle on the lowest route that was found from the adatom's lowest site to a copy of it, less that site's energy. A structure counts as rearranged, and not as a site, if an atom of the slab has left its place, or if the adatom lies over 2 Å below where it would touch the slab from above (by covalent radii). In an exchange the adatom takes a surface atom's place, and that atom becomes the adatom. Its barrier also counts from the lowest site.", "doubts": ["Some of these results are doubtful; see the notes after them."], "energies_eV": {"barrier for hopping, in the easiest direction": {"r²SCAN+rVV10": 1.006, "PBEsol": 1.013, "RPBE": 0.934}, "barrier for exchange with a surface atom": {"r²SCAN+rVV10": 1.44, "PBEsol": 1.567, "RPBE": 1.267}, "adsorption energy": {"r²SCAN+rVV10": -8.511, "PBEsol": -8.794, "RPBE": -7.425}}, "agreement_between_methods": ["The barrier for hopping spans 0.079 eV among these 3 methods, or 8% of their mean size.", "The adsorption energy spans 1.369 eV among these 3 methods, or 17% of their mean size.", "Of the easiest hop and exchange, the easiest hop is lower in r²SCAN+rVV10, PBEsol and RPBE.", "They agree on the sign of each energy that more than one of them gives."], "rates_per_second": {"about": "At 25, 100, 250 and 400 °C, for crossing one copy of that saddle from the site that its barrier counts from, by transition-state theory with no tunnelling or recrossing. Every method takes r²SCAN+rVV10's prefactors, which treat the adatom alone, on a held slab, as a quantum harmonic oscillator. The prefactors haven't been checked against measurements, and an error of 0.1 eV in a barrier changes a rate 49-fold at 25 °C and 5.6-fold at 400 °C.", "hopping, in the easiest direction": {"prefactor": "1.7e12, 1.7e12, 1.7e12, 1.7e12 (from vibrations of 2.5, 2.5 and 4.6 THz at the site, and 3.1 and 5.3 THz across the saddle)", "r²SCAN+rVV10": "1.7e-5, 4.4e-2, 3.5e2, 5.0e4", "PBEsol": "1.3e-5, 3.6e-2, 3.0e2, 4.5e4", "RPBE": "2.8e-4, 4.1e-1, 1.7e3, 1.7e5", "fastest_over_slowest": "22, 12, 5.8, 3.9"}, "exchange with a surface atom": {"prefactor": "1.7e12, 1.7e12, 1.7e12, 1.7e12 (assumed to be that for hopping in the easiest direction, so these rates may be tenfold off or more)", "r²SCAN+rVV10": "7.8e-13, 6.1e-8, 2.3e-2, 2.8e1", "PBEsol": "5.5e-15, 1.2e-9, 1.4e-3, 3.2e0", "RPBE": "6.5e-10, 1.3e-5, 1.1e0, 5.6e2", "fastest_over_slowest": "1.2e5, 1.1e4, 7.8e2, 1.8e2"}}, "routes_in_r²SCAN+rVV10": {"barrier for hopping, in the easiest direction": "Routes of this height span the whole plane. On the corrected potential one of them has 1 move, of 2.7 Å, and advances by (0.0, 2.7) Å.", "barrier for exchange with a surface atom": "On the corrected potential the Rh atom that is pushed out ends 3.9 Å from where the adatom was."}, "sites_and_saddles_in_r²SCAN+rVV10": {"lowest site": {"place": "a fourfold hollow", "nearest_neighbours_A": "4 Rh at 2.50", "height_over_the_clean_slab's_outermost_atom_A": 1.67, "most_displaced_atom_of_the_slab": "Rh, by 0.08 Å", "adatom's_Bader_charge_e": 1.4, "adatom's_Hirshfeld_moment_muB": 0.0, "change_in_the_work_function_eV": -0.88, "atoms_around_the_adatom_A": "Hf 0.00 0.00 0.00; Rh 1.36 1.36 -1.60; Rh 1.36 -1.36 -1.60; Rh -1.36 1.36 -1.60; Rh -1.36 -1.36 -1.60; Rh 0.00 0.00 -3.45"}, "saddle of the hop": {"energy_over_the_lowest_site_eV": 1.006, "place": "a bridge", "nearest_neighbours_A": "2 Rh at 2.30", "height_over_the_clean_slab's_outermost_atom_A": 1.82, "most_displaced_atom_of_the_slab": "Rh, by 0.11 Å", "adatom's_Bader_charge_e": 1.27, "adatom's_Hirshfeld_moment_muB": 0.0, "change_in_the_work_function_eV": -0.9, "adatom's_rough_share_of_the_motion_along_the_path": 0.95, "atoms_around_the_adatom_A": "Hf 0.00 0.00 0.00; Rh 1.45 0.00 -1.79; Rh -1.45 0.00 -1.79; Rh 1.33 -2.66 -1.78; Rh 1.33 2.66 -1.78; Rh -1.33 -2.66 -1.78; Rh -1.33 2.66 -1.78; Rh 0.00 -1.35 -3.62; Rh 0.00 1.35 -3.62"}, "saddle of the exchange": {"energy_over_the_lowest_site_eV": 1.44, "nearest_neighbours_A": "2 Rh at 2.43, 1 Rh at 2.44, 1 Rh at 2.73", "height_over_the_clean_slab's_outermost_atom_A": 1.4, "most_displaced_atom_of_the_slab": "Rh, by 1.50 Å, with its neighbours 1 Hf at 2.44, 2 Rh at 2.44 Å", "adatom's_Bader_charge_e": 1.43, "adatom's_Hirshfeld_moment_muB": 0.0, "change_in_the_work_function_eV": -0.56, "adatom's_rough_share_of_the_motion_along_the_path": 0.24, "atoms_around_the_adatom_A": "Hf 0.00 0.00 0.00; Rh -1.08 1.70 -1.36; Rh 1.70 -1.08 -1.36; Rh -1.71 -1.71 -0.28; Rh 1.68 1.68 -1.36; Rh 0.30 0.30 -3.15; Rh -2.35 0.32 -3.19; Rh 0.32 -2.35 -3.19; Rh -0.97 -3.75 -1.41; Rh -3.75 -0.97 -1.41"}, "end of the exchange": {"nearest_neighbours_A": "1 Rh at 2.52, 2 Rh at 2.70, 3 Rh at 2.78, 2 Rh at 2.80, 1 Rh at 2.85", "height_over_the_clean_slab's_outermost_atom_A": 0.3, "most_displaced_atom_of_the_slab": "Rh, by 2.65 Å, with its neighbours 1 Hf at 2.52, 1 Rh at 2.55, 2 Rh at 2.57 Å", "place": "in the place of the atom that it pushed out", "adatom's_Bader_charge_e": 1.72, "adatom's_Hirshfeld_moment_muB": 0.0, "change_in_the_work_function_eV": -0.37, "atoms_around_the_adatom_A": "Hf 0.00 0.00 0.00; Rh -1.44 -1.44 1.48; Rh -0.05 2.68 -0.29; Rh 2.68 -0.05 -0.29; Rh -0.07 -2.77 -0.25; Rh -2.77 -0.07 -0.25; Rh 1.29 1.29 -2.10; Rh 1.28 -1.37 -2.08; Rh -1.37 1.28 -2.08; Rh -1.37 -1.37 -2.08; Rh 2.62 2.62 -0.30; Rh 2.62 -2.73 -0.30; Rh -2.73 2.62 -0.30; Rh -2.75 -2.75 -0.29; Rh -0.05 -0.05 -4.00"}}, "clean_surface": {"work_function_eV": {"r²SCAN+rVV10": 5.21, "PBEsol": 5.24, "RPBE": 4.9}, "top_layer's_d_band_centre_from_the_Fermi_level_eV": {"r²SCAN+rVV10": {"Rh": -1.83}}}, "free_atom": {"moment_muB": {"r²SCAN+rVV10": 2.0, "PBEsol": 2.0, "RPBE": 2.0}}, "notes_on_the_results": {"doubts": ["For the lowest site, saddle of the hop, saddle of the exchange, end of the exchange and clean slab, the program warned in r²SCAN+rVV10 that it couldn't rule out a lower magnetic state."]}, "run_times": ["r²SCAN+rVV10 relaxation of a bulk metal in the DFT code (1 atoms): 9 s on 8 vCPUs (AMD EPYC).", "r²SCAN+rVV10 relaxation of a clean slab (80 atoms): 1,579 s on 16 vCPUs (AMD EPYC).", "search for sites and paths on the learned potential PET-MAD-S v1.6.0 (81 atoms): 161 s on 8 vCPUs (AMD EPYC).", "r²SCAN+rVV10 single points that steer the search in the DFT code, 3 runs (81 atoms): 12 to 27 s each on one H100.", "search for sites and paths on the learned potential PET-OMAD-S v1.0.0, corrected to the DFT points so far, 2 runs (81 atoms): 125 to 136 s each on 8 vCPUs (AMD EPYC, Intel Xeon).", "r²SCAN+rVV10 points that settle a minimum, and its search for lower states, in the DFT code, 2 runs (81 atoms): 98 to 157 s each on one H100.", "r²SCAN+rVV10 points that settle a saddle, and its search for lower states, in the DFT code, 2 runs (81 atoms): 160 to 224 s each on one H100.", "r²SCAN+rVV10 single point of a clean slab, with the search for lower states, in the DFT code (80 atoms): 1,683 s on 16 vCPUs (AMD EPYC).", "r²SCAN+rVV10 states of a free atom in the DFT code (1 atoms): 61 s on 8 vCPUs (AMD EPYC).", "r²SCAN+rVV10 single points for the adatom's vibrations in the DFT code, 2 runs (81 atoms): 21 to 28 s each on one H100.", "PBEsol relaxation of a bulk metal in the DFT code (1 atoms): 8 s on 8 vCPUs (AMD EPYC).", "PBEsol relaxation of a clean slab, 2 runs (80 atoms): 23 to 301 s each on 16 vCPUs (AMD EPYC).", "PBEsol single point of a clean slab, with the search for lower states, in the DFT code (80 atoms): 259 s on 16 vCPUs (AMD EPYC).", "PBEsol states of a free atom in the DFT code (1 atoms): 22 s on 8 vCPUs (AMD EPYC).", "PBEsol points that settle a minimum, and its search for lower states, in the DFT code (81 atoms): 64 s on one H100.", "PBEsol points that settle a saddle, and its search for lower states, in the DFT code, 2 runs (81 atoms): 32 s each on one H100.", "RPBE relaxation of a bulk metal in the DFT code (1 atoms): 8 s on 8 vCPUs (AMD EPYC).", "RPBE relaxation of a clean slab, 2 runs (80 atoms): 21 to 274 s each on 16 vCPUs (AMD EPYC).", "RPBE single point of a clean slab, with the search for lower states, in the DFT code (80 atoms): 300 s on 16 vCPUs (AMD EPYC).", "RPBE states of a free atom in the DFT code (1 atoms): 27 s on 8 vCPUs (AMD EPYC).", "RPBE points that settle a minimum, and its search for lower states, in the DFT code (81 atoms): 55 s on one H100.", "RPBE points that settle a saddle, and its search for lower states, in the DFT code, 2 runs (81 atoms): 33 to 35 s each on one H100."]}